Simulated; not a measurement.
{"formula": "TaNbCrRu", "space_group": "F-43m", "property": "Bader charges", "method": {"name": "r²SCAN, with Bader's analysis of the density", "program": "our DFT code", "known_error": "In our tests on over 100 crystals, our DFT code's and VASP's mean charges of an element differed by 0.01 e in the median, and by about 0.3 e at most, in perchlorates, where our DFT code's match a calculation with all the electrons."}, "notes": ["A Bader charge is not an oxidation state: in a salt it's usually smaller, and in an alloy it also counts how the atoms share the space.", "Our own script averages the atoms' charges, and gives any maximum of the density on a bond between two like atoms of a non-metal or metalloid to those atoms.", "Electrons between the atoms, as in an electride, count as an atom's unless the density has a maximum there.", "The values leave out spin–orbit coupling.", "The remaining notes are on the crystal's structure and ground state.", "r²SCAN puts the magnetic metals Cr, Fe and Co too low in energy beside many of their compounds, so one that has been made can seem unstable, most of all where that element is among its competing phases."], "values": {"mean_charges_e": {"Ta": 0.8, "Nb": 0.92, "Cr": -0.15, "Ru": -1.57}, "mean_basin_volumes_Å3": {"Ta": 14.8, "Nb": 13.8, "Cr": 13.0, "Ru": 19.3}}, "structure": {"cell": {"a": 6.242}, "sites": [["Ta", "4a", 0, 0, 0], ["Nb", "4b", 0.5, 0.5, 0.5], ["Cr", "4c", 0.25, 0.25, 0.25], ["Ru", "4d", 0.75, 0.75, 0.75]], "relaxed_in": "r²SCAN", "starting_structure": "a calculated one from the Alexandria database"}, "ground_state": {"method": "r²SCAN", "program": "our DFT code", "energy_above_hull_meV_per_atom": 59, "magnetic_order": "none"}, "run_times": {"this_property": ["Our DFT code, r²SCAN single point with Bader charges (4 atoms, 15×15×15 k-mesh): 34 s on 4 vCPUs (Intel Xeon)."]}}